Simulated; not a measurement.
{"formula": "TaNb12Al3", "space_group": "Pmmm", "property": "electric field gradients and quadrupole couplings", "method": {"name": "r²SCAN", "program": "dft", "known_error": "In our tests on 74 crystals, 83 quadrupole couplings of various elements lay typically 10% from the measured ones, and within 25% four times in five, though small ones can be far off."}, "notes": ["The gradients are for atoms at rest. Vzz is the tensor's principal value of largest size. A coupling is the size of eQVzz/h, for the isotope's tabulated quadrupole moment Q (Stone, IAEA, INDC(NDS)-0833, 2021). A site's number counts its element's sites in the structure's order.", "Spin–orbit coupling is left out, which can move the gradients at and beside Ta. In our tests it moved some heavy elements' by next to nothing, and Bi's in Bi₂Se₃ by over half."], "structure": {"cell": {"a": 5.185, "b": 5.245, "c": 10.383}, "sites": [["Ta", "1a", 0, 0, 0], ["Nb", "2k", 0.2485, 0.5, 0], ["Nb", "2l", 0.2408, 0.5, 0.5], ["Nb", "2s", 0.5, 0, 0.1268], ["Nb", "2s", 0.5, 0, 0.3766], ["Nb", "4u", 0, 0.2465, 0.2524], ["Al", "1c", 0, 0, 0.5], ["Al", "2t", 0.5, 0.5, 0.2513]], "relaxed_in": "r²SCAN", "starting_structure": "a calculated one from the Alexandria database"}, "values": {"sites": {"Ta": {"Vzz_1e21_V_per_m2": 6.04, "asymmetry": 0.12, "isotope": "181Ta", "quadrupole_coupling_size_MHz": 463, "highest_NQR_line_MHz": 99.1}, "Nb1": {"Vzz_1e21_V_per_m2": 16.8, "asymmetry": 0.38, "isotope": "93Nb", "quadrupole_coupling_size_MHz": 130, "highest_NQR_line_MHz": 21.4}, "Nb2": {"Vzz_1e21_V_per_m2": 14.2, "asymmetry": 0.01, "isotope": "93Nb", "quadrupole_coupling_size_MHz": 110, "highest_NQR_line_MHz": 18.3}, "Nb3": {"Vzz_1e21_V_per_m2": 14.3, "asymmetry": 0.35, "isotope": "93Nb", "quadrupole_coupling_size_MHz": 111, "highest_NQR_line_MHz": 18.3}, "Nb4": {"Vzz_1e21_V_per_m2": 16.5, "asymmetry": 0.13, "isotope": "93Nb", "quadrupole_coupling_size_MHz": 127, "highest_NQR_line_MHz": 21.2}, "Nb5": {"Vzz_1e21_V_per_m2": 11.8, "asymmetry": 0.29, "isotope": "93Nb", "quadrupole_coupling_size_MHz": 91.5, "highest_NQR_line_MHz": 15.1}, "Al1": {"Vzz_1e21_V_per_m2": -0.26, "asymmetry": 0.45, "Vzz_axis": "along c", "isotope": "27Al", "quadrupole_coupling_size_MHz": 0.933, "highest_NQR_line_MHz": 0.27}, "Al2": {"Vzz_1e21_V_per_m2": -0.14, "asymmetry": 0.72, "Vzz_axis": "along a", "isotope": "27Al", "quadrupole_coupling_size_MHz": 0.484, "highest_NQR_line_MHz": 0.134}}}, "ground_state": {"method": "r²SCAN", "program": "dft", "energy_above_hull_meV_per_atom": 7, "magnetic_order": "none"}, "notes_on_the_results": {"notes": ["By Löwdin's projections, Al1's p orbital along the axis of Vzz holds 0.82 electrons, and the two across it 0.80 each on average; Al2's p orbital along the axis of Vzz holds 0.83 electrons, and the two across it 0.83 each on average. These counts move charge from anions to cations, so they compare only between sites with like neighbours, and to about 0.03 electron. In our tests an imbalance of under 0.2 electron followed the gradient poorly.", "At Ta, Nb1, Nb2, Nb3, Nb4 and Nb5, a coarser mesh of k-points may change the gradient by up to a quarter, or by 0.04 × 10²¹ V/m² where it is small."]}, "run_times": {"this_property": ["r²SCAN single point with electric field gradients, 2 runs (16 atoms): 13 s (320 k-points) and 19 s (648 k-points) on 16 vCPUs (AMD EPYC).", "r²SCAN single point (16 atoms, 320 k-points): 16 s on 16 vCPUs (AMD EPYC).", "Together these used 13 vCPU-minutes."]}}